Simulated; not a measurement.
{"formula": "AlSb2O6", "space_group": "P321", "property": "Bader charges", "method": {"name": "r²SCAN, with Bader's analysis of the density", "program": "our DFT code", "known_error": "In our tests on over 100 crystals, our DFT code's and VASP's mean charges of an element differed by 0.01 e in the median, and by about 0.3 e at most, in perchlorates, where our DFT code's match a calculation with all the electrons."}, "notes": ["Sites are numbered by element in the order of the structure's list, and are given only where an element's atoms differ by 0.05 e or more.", "A Bader charge is not an oxidation state: in a salt it's usually smaller, and in an alloy it also counts how the atoms share the space.", "Our own script averages the atoms' charges, and gives any maximum of the density on a bond between two like atoms of a non-metal or metalloid to those atoms.", "Electrons between the atoms, as in an electride, count as an atom's unless the density has a maximum there.", "The values leave out spin–orbit coupling."], "caution": "The crystal's structure or ground state is in some doubt; see the notes after the results.", "structure": {"cell": {"a": 8.619, "c": 4.657}, "sites": [["Al", "1a", 0, 0, 0], ["Al", "2d", "1/3", "2/3", 0.4929], ["Sb", "3e", 0.364, 0, 0], ["Sb", "3f", 0.698, 0, 0.5], ["O", "6g", 0.0981, 0.2101, 0.2282], ["O", "6g", 0.1216, 0.5871, 0.2732], ["O", "6g", 0.2229, 0.4507, 0.715]], "relaxed_in": "r²SCAN", "starting_structure": "a calculated one from the Alexandria database"}, "values": {"mean_charges_e": {"Al": 2.59, "Sb": 2.8, "O": -1.36}, "charges_of_unlike_sites_e": {"Sb1": 2.56, "Sb2": 3.03}, "mean_basin_volumes_Å3": {"Al": 3.2, "Sb": 10.6, "O": 12.6}}, "ground_state": {"method": "r²SCAN", "program": "our DFT code", "energy_above_hull_meV_per_atom": 110, "magnetic_order": "none"}, "notes_on_the_results": {"notes": ["The remaining notes are on the crystal's structure and ground state.", "The ground state's Fermi level lies about 2.2 eV above a gap of about 0.8 eV, with 3 electrons between them for every 27 atoms, and about 0.9 eV below a gap of about 0.3 eV, with 3 holes between them for every 27 atoms.", "By the formula's charges, its Sb has a partly filled s shell, so in the real crystal those ions may split into two valences and open a gap. In our tests BaBiO₃, SrBiO₃ and BiO₂ were metals with one Bi site, but had gaps in lower forms with two."]}, "run_times": {"this_property": ["Our DFT code, r²SCAN single point with Bader charges (27 atoms, 360 k-points): 35 s on 16 vCPUs (Intel Xeon)."]}}